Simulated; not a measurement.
{"formula": "AgInSe2", "space_group": "I-42d", "property": "relaxed structure and ground state", "method": {"name": "rev-vdW-DF2", "program": "VASP 6.6.1", "in_general": "The crystal is relaxed with density functional theory in VASP, a plane-wave PAW code, using rev-vdW-DF2, a nonlocal van der Waals functional, with spin. DFT starts from a learned potential's guess (PET-MAD or PET-OMat) where that lies near the starting structure, and from the starting structure too where the guess goes far. A few collinear magnetic orders are tried wherever a moment survives, and the relaxation keeps the starting symmetry unless such an order lowers it. All this is at 0 K, for perfectly ordered crystals, without zero-point energy, spin–orbit coupling or a Hubbard U. VASP gives the energies, forces and stresses, and our own optimiser moves the atoms and the cell, with the stress corrected for the finite cutoff."}, "values": {"volume_Å3_per_atom": 28.28, "density_g_per_cm3": 5.59, "formation_energy_eV_per_atom": -0.362, "band_gap_eV": 0.0, "magnetic_order": "none"}, "structure": {"cell": {"a": 6.156, "c": 11.936}, "sites": [["Ag", "4a", 0, 0, 0], ["In", "4b", 0, 0, 0.5], ["Se", "8d", 0.252, 0.25, 0.125]], "relaxed_in": "rev-vdW-DF2", "starting_structure": "a measured one from the Crystallography Open Database", "before_relaxation": {"space_group": "I-42d", "cell": {"a": 6.104, "c": 11.712}, "sites": [["Ag", "4a", 0, 0, 0], ["In", "4b", 0, 0, 0.5], ["Se", "8d", 0.2585, 0.25, 0.125]]}}, "measured": ["Measured at an unlisted temperature: a = 6.104 Å and c = 11.712 Å (Japanese Journal of Applied Physics 19, 85, 1980; COD 1509409). The relaxed volume is 3.7% larger. In the measured cell, the relaxed fractional coordinates put every atom within 0.04 Å of its measured place."], "notes_on_the_results": {"notes": ["Relaxed AgInSe₂: space group I-42d, 8 atoms in the primitive cell, 28.28 Å³ per atom, 5.59 g/cm³", "Neighbours: Ag has 4 Se at 2.65 Å [AgSe₄ tetrahedron]. In has 4 Se at 2.63 Å [InSe₄ tetrahedron]. Se has 2 In at 2.63 Å and 2 Ag at 2.65 Å.", "Formation energy: −0.362 eV per atom, from fcc Ag (space group Fm-3m), tetragonal In (space group I4/mmm) and trigonal Se (space group P3_121).", "Magnetism: no moments survive from a start with parallel spins.", "Band gap (rev-vdW-DF2): none, or under 0.05 eV, as the valence and conduction bands touch or nearly do. They are at most 0.01 eV apart, and the search goes no further. The density of states at the Fermi level, averaged over about 0.1 eV, is under 0.02 per eV per atom."]}, "run_times": {"this_calculation": ["VASP, rev-vdW-DF2 single point, 3 runs (8 atoms): from 57 s (5×5×5 k-mesh) to 2.4 min (3×3×3 k-mesh, spin-polarised, light settings) on 16 vCPUs (AMD EPYC), summing to 4.4 min.", "The learned potential PET-OMat, finite-difference Hessian to precondition DFT's relaxation (8 atoms): 9 s on 4 vCPUs (AMD EPYC).", "VASP, rev-vdW-DF2 relaxation (8 atoms, 75 k-points, 3 steps): 2.1 min on 16 vCPUs (AMD EPYC).", "VASP, rev-vdW-DF2 single point with band energies (8 atoms, 5×5×5 k-mesh, bands at 309 k-points): 5.0 min on 16 vCPUs (AMD EPYC).", "Together these used 3.1 vCPU-hours."]}}